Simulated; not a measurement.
{"formula": "Sc2WRh9", "space_group": "P4/mmm", "property": "relaxed structure and formation energy", "method": {"name": "r²SCAN", "program": "dft", "known_error": "On alloys and other crystals with few anions or none in our tests, it missed measured formation enthalpies by 0.05 eV per atom and volumes by 1.5% on average. Its competing phases and elements may have used any of our builds. Put on one zero, their energies agreed within 0.13 meV per atom in nine of ten, but about one magnetic run in fifty ended in another state."}, "notes": ["A learned potential took the relaxation's first steps, and DFT finished it. No distortion of lower symmetry was looked for, except any that an order of spins or orbitals brings, so the crystal may be unstable against one.", "The values with spin–orbit coupling rest on a further run, with no atom moved. All the others leave it out.", "The hull is built from a list of measured and predicted phases of these elements, in the same method. Most of those were relaxed by a learned potential and then loosely by DFT, which in a few left the potential's cell as it was.", "In our tests the cohesive energies of 22 transition metals missed by 0.4 eV per atom on average, and a compound carries its elements' errors in proportion.", "The states at the Fermi level are averaged over about 0.1 eV.", "A label such as Rh1 counts that element's sites, in the structure's order.", "The formation energy is relative to hcp Sc (ferromagnetic in r²SCAN, unlike the real metal; the moments lower that metal by about 40 meV per Sc atom), bcc W and fcc Rh.", "Our list of phases has no other structure of this formula, so none was compared."], "values": {"formation_energy_eV_per_atom": -0.533, "energy_above_hull_meV_per_atom": 16, "cohesive_energy_eV_per_atom": 5.95, "band_gap_eV": 0.0, "states_at_fermi_level_per_eV_per_atom": 0.88, "unenhanced_sommerfeld_coefficient_mJ_per_K2_per_mol_of_atoms": 2.07, "density_g_per_cm3": 11.4, "volume_Å3_per_atom": 14.56, "magnetic_order": "none", "formation_energy_with_spin_orbit_eV_per_atom": -0.528, "band_gap_with_spin_orbit_eV": 0.0, "states_at_fermi_level_with_spin_orbit_per_eV_per_atom": 0.88, "dimensions_of_bonding": 3, "is_polar": false, "nearest_neighbours_Å": {"Rh–Rh": 2.67, "W–Rh": 2.67, "Sc–Rh": 2.74}, "neighbours": {"Sc": "12 Rh (8 at 2.74 and 4 at 2.82 Å) [cuboctahedron]", "W": "12 Rh (8 at 2.67 and 4 at 2.74 Å) [cuboctahedron]", "Rh1": "8 Rh at 2.67 Å and 4 W at 2.74 Å [cuboctahedron]", "Rh2": "8 Rh (4 at 2.74 and 4 at 2.77 Å) and 4 Sc at 2.74 Å [cuboctahedron]", "Rh3": "4 Sc at 2.74 Å and 8 Rh (4 at 2.77 and 4 at 2.80 Å) [cuboctahedron]", "Rh4": "2 W at 2.67 Å, 8 Rh (2 at 2.67, 4 at 2.74 and 2 at 2.80 Å) and 2 Sc at 2.82 Å [cuboctahedron]"}, "shortest_distances_of_other_pairs_Å": {"Sc–Sc": 3.87, "W–W": 3.87, "Sc–W": 3.89}, "lowest_mixture_of_other_formulas": [{"formula": "ScWRh6", "space_group": "P4/mmm", "share_of_atoms": 0.667, "formation_energy_eV_per_atom": -0.501, "structure_is_from": "Alexandria"}, {"formula": "ScRh3", "space_group": "Pm-3m", "share_of_atoms": 0.333, "formation_energy_eV_per_atom": -0.646, "structure_is_from": "the Materials Project"}], "energy_above_that_mixture_meV_per_atom": 16}, "structure": {"cell": {"a": 3.869, "c": 11.672}, "sites": [["Sc", "2g", 0, 0, 0.3333], ["W", "1a", 0, 0, 0], ["Rh", "1c", 0.5, 0.5, 0], ["Rh", "2e", 0, 0.5, 0.5], ["Rh", "2h", 0.5, 0.5, 0.3303], ["Rh", "4i", 0, 0.5, 0.1575]], "relaxed_in": "r²SCAN", "before_relaxation": {"source": "a calculated one from the Alexandria database", "space_group": "P4/mmm", "cell": {"a": 3.902, "c": 11.784}, "sites": [["Sc", "2g", 0, 0, 0.3332], ["W", "1a", 0, 0, 0], ["Rh", "1c", 0.5, 0.5, 0], ["Rh", "2e", 0, 0.5, 0.5], ["Rh", "2h", 0.5, 0.5, 0.3305], ["Rh", "4i", 0, 0.5, 0.158]]}}, "notes_on_the_results": {"notes": ["No lower state came from starting with parallel or opposed spins."]}, "run_times": {"relaxation_and_ground_state": ["The learned potential PET-MAD, first guess at the structure, which DFT may not use (12 atoms): 8 s on 4 vCPUs (Intel Xeon).", "r²SCAN single point, 23 runs (12 atoms): from 8 s (243 k-points, light settings) to 41 s (243 k-points, spin-polarised, light settings) on 4 vCPUs (AMD EPYC), summing to 7.0 min.", "r²SCAN relaxation (12 atoms, 256 k-points, 5 steps): 9 s on 16 vCPUs (AMD EPYC).", "r²SCAN single point with band energies (12 atoms, 256 k-points, bands at 126 k-points): 14 s on 16 vCPUs (AMD EPYC).", "r²SCAN single point with density of states (12 atoms, 128 k-points, 1,024-point k-mesh for the density of states): 19 s on 4 vCPUs (AMD EPYC).", "r²SCAN+SOC single point with density of states (12 atoms, 128 k-points, 1,024-point k-mesh for the density of states): 19 s on 16 vCPUs (AMD EPYC).", "Together these used 41 vCPU-minutes."]}}